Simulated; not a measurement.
{"formula": "BaPd4Zn8", "space_group": "I4/mmm", "property": "electric field gradients and quadrupole couplings", "method": {"name": "r²SCAN", "program": "our DFT code", "known_error": "In our tests on 74 crystals, 83 quadrupole couplings of various elements lay typically 10% from the measured ones, and within 25% four times in five, though small ones can be far off."}, "notes": ["The gradients are for atoms at rest. Vzz is the tensor's principal value of largest size. A coupling is the size of eQVzz/h, for the isotope's tabulated quadrupole moment Q (Stone, IAEA, INDC(NDS)-0833, 2021). A site's number counts its element's sites in the structure's order.", "The gradient at Pd is what is left of large parts that cancel. In our repeats of gradients over 0.3 × 10²¹ V/m² that passed our other checks, our DFT code's and VASP's sizes differed by over a quarter at 3 of 36 sites of Pd and 12 of 55 of Pt."], "caution": "Some of these results are doubtful; see the notes after them.", "structure": {"cell": {"a": 8.92, "c": 5.453}, "sites": [["Ba", "2a", 0, 0, 0], ["Pd", "8f", 0.25, 0.25, 0.25], ["Zn", "8i", 0.3543, 0, 0], ["Zn", "8j", 0.2627, 0.5, 0]], "relaxed_in": "r²SCAN", "starting_structure": "a guess, made by putting other elements into a known structure and scaling its cell"}, "values": {"sites": {"Ba": {"Vzz_1e21_V_per_m2": 5.98, "asymmetry": 0.0, "isotope": "137Ba", "quadrupole_coupling_size_MHz": 34.1, "highest_NQR_line_MHz": 17.1}, "Pd": {"Vzz_1e21_V_per_m2": -8.72, "asymmetry": 0.69, "isotope": "105Pd", "quadrupole_coupling_size_MHz": 139, "highest_NQR_line_MHz": 38.7}, "Zn1": {"Vzz_1e21_V_per_m2": -4.19, "asymmetry": 0.12, "Vzz_axis": "at right angles to c", "isotope": "67Zn", "quadrupole_coupling_size_MHz": 12.4, "highest_NQR_line_MHz": 3.7}, "Zn2": {"Vzz_1e21_V_per_m2": -6.71, "asymmetry": 0.4, "Vzz_axis": "at right angles to c", "isotope": "67Zn", "quadrupole_coupling_size_MHz": 19.8, "highest_NQR_line_MHz": 5.77}}}, "ground_state": {"method": "r²SCAN", "program": "our DFT code", "energy_above_hull_meV_per_atom": 91, "magnetic_order": "none"}, "notes_on_the_results": {"notes": ["At Ba and Pd, a coarser mesh of k-points may change the gradient by up to a quarter, or by 0.04 × 10²¹ V/m² where it is small."]}, "run_times": {"this_property": ["Our DFT code, r²SCAN single point with electric field gradients (13 atoms, 864 k-points): 17 s on 16 vCPUs (Intel Xeon).", "Our DFT code, r²SCAN single point with electric field gradients (13 atoms, 384 k-points): 36 s on 4 vCPUs (Intel Xeon).", "Together these used 6.9 vCPU-minutes."]}}